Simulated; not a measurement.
{"formula": "AgBe4SbO7", "space_group": "P6_3mc", "property": "electric field gradients and quadrupole couplings", "method": {"name": "r²SCAN", "program": "dft", "known_error": "In our tests on 74 crystals, 83 quadrupole couplings of various elements lay typically 10% from the measured ones, and within 25% four times in five, though small ones can be far off."}, "notes": ["The gradients are for atoms at rest. Vzz is the tensor's principal value of largest size. A coupling is the size of eQVzz/h, for the isotope's tabulated quadrupole moment Q (Stone, IAEA, INDC(NDS)-0833, 2021). A site's number counts its element's sites in the structure's order.", "Spin–orbit coupling is left out, which can move the gradients at and beside Sb. In our tests it moved some heavy elements' by next to nothing, and Bi's in Bi₂Se₃ by over half.", "The remaining notes are on the crystal's structure and ground state.", "r²SCAN puts Cu's and Ag's filled d levels too high, so such a compound's gap is typically 0.8 to 1.5 eV too narrow, and can close."], "structure": {"cell": {"a": 5.456, "c": 8.892}, "sites": [["Ag", "2b", "1/3", "2/3", 0], ["Be", "2a", 0, 0, 0.0639], ["Be", "6c", 0.1656, 0.8344, 0.3116], ["Sb", "2b", "1/3", "2/3", 0.6247], ["O", "2a", 0, 0, 0.2496], ["O", "6c", 0.1615, 0.8385, 0.4964], ["O", "6c", 0.4954, 0.5046, 0.2535]], "relaxed_in": "r²SCAN", "starting_structure": "a guess, made by putting other elements into another crystal's structure, and relaxing or resizing it with learned potentials"}, "values": {"sites": {"Ag": {"Vzz_1e21_V_per_m2": 0.058, "asymmetry": 0.0}, "Be1": {"Vzz_1e21_V_per_m2": 0.053, "asymmetry": 0.0, "isotope": "9Be", "quadrupole_coupling_size_MHz": 0.068, "highest_NQR_line_MHz": 0.034}, "Be2": {"Vzz_1e21_V_per_m2": 0.055, "asymmetry": 0.21, "isotope": "9Be", "quadrupole_coupling_size_MHz": 0.071, "highest_NQR_line_MHz": 0.036}, "Sb": {"Vzz_1e21_V_per_m2": -0.24, "asymmetry": 0.0, "Vzz_axis": "along c", "isotope": "121Sb", "quadrupole_coupling_size_MHz": 3.15, "highest_NQR_line_MHz": 0.945}, "O1": {"Vzz_1e21_V_per_m2": -0.081, "asymmetry": 0.0, "isotope": "17O", "quadrupole_coupling_size_MHz": 0.05, "highest_NQR_line_MHz": 0.015}, "O2": {"Vzz_1e21_V_per_m2": 7.7, "asymmetry": 0.65, "isotope": "17O", "quadrupole_coupling_size_MHz": 4.76, "highest_NQR_line_MHz": 1.34}, "O3": {"Vzz_1e21_V_per_m2": 7.69, "asymmetry": 0.64, "isotope": "17O", "quadrupole_coupling_size_MHz": 4.76, "highest_NQR_line_MHz": 1.33}}}, "ground_state": {"method": "r²SCAN", "program": "dft", "energy_above_hull_meV_per_atom": 0, "magnetic_order": "none"}, "notes_on_the_results": {"notes": ["By Löwdin's projections, Sb's p orbital along the axis of Vzz holds 0.58 electrons, and the two across it 0.57 each on average. These counts move charge from anions to cations, so they compare only between sites with like neighbours, and to about 0.03 electron. In our tests an imbalance of under 0.2 electron followed the gradient poorly."]}, "run_times": {"this_property": ["r²SCAN single point with electric field gradients (26 atoms, 245 k-points): 28 s on 4 vCPUs (Intel Xeon).", "r²SCAN single point (26 atoms, 245 k-points): 13 s on 4 vCPUs (AMD EPYC).", "Together these used 2.7 vCPU-minutes."]}}